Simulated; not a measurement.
{"material": "P4/mmm TiAlN₂(001) [rock salt (100)] on P6₃/mmc Pm(0001)", "family": "joints between two conductors", "design": {"substrate": "Pm", "film": "TiAlN2", "fit": 1}, "method": "One abrupt interface between two stoichiometric slabs in vacuum, at 0 K, with the film strained to the substrate. Indices are on the axes of each space group's standard setting. Each crystal was relaxed beforehand in r²SCAN+rVV10 in VASP. The learned potential PET-MAD ranked its faces and endings, and with D3 chose the arrangement, and but for magnetic metals and some other magnets set the film's thinning and inner displacements and each slab's far face, which DFT holds as they are. r²SCAN+rVV10 in our DFT code (PAW, 480 eV, dipole correction) relaxed up to 6 Å on each side of the interface, and the same atoms of each slab alone, for up to three pairs of endings. The values are those of the pair with the highest work of separation less the cost of its two cuts, which is the potential's less what the bare slabs gain in DFT.", "check_against_measurements": {"summary": "The works were compared with published values for 30 pairs. The 6 pairs of solid elements, whose values rest on estimated surface energies, were 0.27 J/m² off (root mean square), but the 24 of a metal on a carbide, nitride or boride, mostly measured as liquid drops and then raised by 28% (the median by which the solid metals' calculated surface energies exceed their liquids' measured surface tensions), were 1.3 J/m² too high on average, and their differences hardly beat predicting none (1.15 against 1.26 J/m²). The work functions of 41 faces, nearly all of elements, were 0.31 eV off, and 0.11 eV too low on average. Works between other compounds, and the distance, are unchecked. About a fifth of the library was added after this comparison: most of its magnets, ordered alloys and semimetals, every crystal of over 24 atoms, and those with Pr, Nd or a noble gas.", "properties": {"work of separation": {"bar": "missed, with an error in a change of 1.18 J/m², against a bar of 0.45 and 1.44 for predicting no change", "least_change_taken_as_resolved": "1.45 J/m²"}, "contact potential": {"bar": "missed, with an error in a change of 0.41 eV, against a bar of 0.30 and 0.82 for predicting no change", "least_change_taken_as_resolved": "0.45 eV"}}}, "warnings": ["Under this face, TiAlN₂'s ordered cell has planes with unlike shares of Al and Ti, where a random alloy's are alike. So its bare levels and the values belong to this ordering and ending, and needn't be the alloy's.", "The 4f electrons of Pm are held in the core, as for a trivalent atom, by pslibrary's PAW files with an added f projector that was set by agreement with VASP.", "TiAlN₂ is a small ordered cell, which stands for a crystal whose mixed atoms are usually disordered.", "Nothing tests how far the two crystals would react in time, or whether this interface could be grown. Other faces, endings or oxygen contents can give very different values."], "caution": "Some of these results are doubtful; see the notes after them.", "substrate": {"formula": "Pm", "space_group": "P6_3/mmc", "lattice_lengths_A": [3.66, 3.66, 11.747], "face": "(0001)", "cells_in_the_ending": 1, "outer_planes_before_relaxing": "Pm, Pm at 2.9 Å", "bare_work_function_eV": 3.35}, "film": {"formula": "TiAlN2", "space_group": "P4/mmm", "lattice_lengths_A": [2.923, 2.923, 4.207], "face": "(001)", "cells_in_the_ending": 1, "outer_planes_before_relaxing": "TiN, AlN at 2.1 Å", "on_the_relaxed_bare_face": "each element's outermost atom lies at a depth of 0.0 Å for N, 0.1 Å for Ti and 2.1 Å for Al", "note": "The lattice lengths are the unstrained crystal's, and the bare levels the strained film's.", "bare_work_function_eV": 1.84}, "fit": "16 cells of TiAlN₂(001) on 11 of Pm(0001), with [1-20] along [1-100], in 127.6 Å² and 236 atoms; the film is strained by −1.8% and −4.9% in the plane and +3.1% along its normal", "values": {"work_of_separation_J_per_m2": 1.89, "shortest_distance_across_A": 2.73, "contact_potential_eV": -1.52}, "standard_errors": {}, "definitions": {"work_of_separation_J_per_m2": "The energy to part the interface into two relaxed slabs, with the film still strained.", "shortest_distance_across_A": "The shortest distance between an atom of the substrate and one of the film.", "contact_potential_eV": "The film's work function less the substrate's, on the bare faces that join."}, "search": ["the learned potential PET-MAD, with D3's dispersion, relaxed 32 placings of 2 pairs of endings, and has a work of separation of 1.74 J/m² for this one", "Pm ends, before relaxing and in one cell of its face, in Pm, Pm at 2.9 Å", "TiAlN₂ ends, before relaxing and in one cell of its face, in TiN, AlN at 2.1 Å", "TiAlN₂'s indices are on its ordered cell's axes, and its (001) is the (100) face of its parent rock salt", "the potential has no spin, and was given La in place of Pm"], "other_endings": ["in the same DFT with TiAlN₂ ending in AlN, TiN at 2.1 Å, which ranks 0.49 J/m² behind: contact potential −1.04 eV and work of separation 1.43 J/m², with a bare work function of 2.31 eV for TiAlN₂ and N–Pm nearest across (its joined cell's furthest atom, of Pm, moved 1.11 Å)"], "bonding": "shortest distance across 2.73 Å (N–Pm, the film's atom first); contacts within 1.17 times their covalent radii and 0.7 Å of both atoms' shortest: N–Pm 8.6 per nm² at 2.73–2.88 Å, Ti–Pm 24.3 per nm² at 2.95–3.46 Å", "structure": {"cell_A": [[0.0, 6.34, 0.0], [-20.133, -3.17, 0.0], [0.0, 0.0, 35.84]], "symbols": "Pm Pm Pm Pm Pm Pm Pm Pm Pm Pm Pm Pm Pm Pm Pm Pm Pm Pm Pm Pm Pm Pm Pm Pm Pm Pm Pm Pm Pm Pm Pm Pm Pm Pm Pm Pm Pm Pm Pm Pm Pm Pm Pm Pm Al N Ti N Al N Ti N Al N Ti N Al N Ti N Al N Ti N Al N Ti N Al N Ti N Al N Ti N Al N Ti N Al N Ti N Al N Ti N Al N Ti N Al N Ti N Al N Ti N Al N Ti N Al N Ti N Al N Ti N Al N Ti N Al N Ti N Al N Ti N Al N Ti N Al N Ti N Al N Ti N Al N Ti N Al N Ti N Al N Ti N Al N Ti N Al N Ti N Al N Ti N Al N Ti N Al N Ti N Al N Ti N Al N Ti N Al N Ti N Al N Ti N Al N Ti N Al N Ti N Al N Ti N Al N Ti N Al N Ti N Al N Ti N Al N Ti N Al N Ti N Al N Ti N Al N Ti N Al N Ti N Al N Ti N Al N Ti N", "substrate_atoms": 44, "positions_from_the_learned_potential_A": [[-18.29, 2.11, 6.69], [-18.28, -0.01, 9.54], [-18.32, 2.02, 12.93], [-0.47, 3.58, 15.58], [-14.63, 2.11, 6.69], [-14.62, -0.01, 9.54], [-14.53, 2.08, 12.26], [-16.44, 2.15, 15.57], [-16.46, -1.06, 6.69], [-16.45, 3.16, 9.54], [-16.02, -1.03, 12.89], [-17.63, -1.42, 15.53], [-10.97, 2.11, 6.69], [-10.96, -0.01, 9.54], [-10.73, 2.0, 12.91], [-12.71, 0.94, 15.46], [-12.8, -1.06, 6.69], [-12.79, 3.16, 9.54], [-12.41, -1.05, 12.27], [-13.74, 3.86, 15.52], [-7.31, 2.11, 6.69], [-7.3, -0.01, 9.54], [-6.8, 1.99, 12.41], [-8.64, 0.32, 15.5], [-9.14, -1.06, 6.69], [-9.13, 3.16, 9.54], [-8.9, -1.15, 12.19], [-10.75, 4.45, 15.51], [-3.65, 2.11, 6.69], [-3.64, -0.01, 9.54], [-3.14, 1.79, 12.93], [-5.5, 0.95, 15.58], [-5.48, 5.28, 6.69], [-5.47, 3.16, 9.54], [-5.45, 5.29, 12.47], [-7.4, 3.56, 15.47], [-20.12, -1.06, 6.69], [-20.11, 3.16, 9.54], [-19.85, -1.26, 12.39], [-1.41, 0.07, 15.75], [-1.82, 5.28, 6.69], [-1.81, 3.16, 9.54], [-1.76, 4.98, 12.45], [-4.46, 4.49, 15.49], [-7.26, 3.49, 29.07], [-9.15, 4.18, 29.15], [-9.15, 4.18, 26.94], [-7.26, 3.48, 26.94], [-7.26, 3.48, 24.8], [-9.15, 4.18, 24.8], [-9.15, 4.18, 22.64], [-7.26, 3.49, 22.67], [-7.26, 3.51, 20.46], [-9.14, 4.19, 20.51], [-9.14, 4.2, 18.33], [-7.25, 3.51, 18.41], [-8.52, -0.28, 29.07], [-10.41, 0.41, 29.15], [-10.4, 0.41, 26.94], [-8.52, -0.28, 26.94], [-8.52, -0.28, 24.8], [-10.4, 0.41, 24.8], [-10.4, 0.41, 22.64], [-8.52, -0.28, 22.67], [-8.51, -0.27, 20.46], [-10.41, 0.41, 20.51], [-10.42, 0.41, 18.32], [-8.51, -0.25, 18.44], [-9.78, 2.3, 29.07], [-11.67, 2.99, 29.15], [-11.66, 2.99, 26.94], [-9.77, 2.29, 26.94], [-9.77, 2.3, 24.8], [-11.66, 2.99, 24.8], [-11.66, 2.99, 22.64], [-9.78, 2.3, 22.66], [-9.78, 2.3, 20.48], [-11.68, 2.98, 20.51], [-11.68, 2.97, 18.32], [-9.78, 2.3, 18.49], [-11.03, -1.47, 29.07], [-12.93, -0.78, 29.15], [-12.92, -0.78, 26.94], [-11.03, -1.47, 26.94], [-11.03, -1.47, 24.8], [-12.92, -0.78, 24.8], [-12.92, -0.78, 22.65], [-11.03, -1.47, 22.67], [-11.04, -1.47, 20.46], [-12.91, -0.79, 20.52], [-12.94, -0.8, 18.32], [-11.04, -1.48, 18.45], [-12.29, 1.11, 29.07], [-14.18, 1.8, 29.15], [-14.18, 1.8, 26.94], [-12.29, 1.11, 26.94], [-12.29, 1.11, 24.8], [-14.18, 1.8, 24.8], [-14.17, 1.8, 22.65], [-12.29, 1.1, 22.67], [-12.3, 1.1, 20.46], [-14.18, 1.8, 20.52], [-14.22, 1.78, 18.3], [-12.31, 1.09, 18.37], [-13.55, 3.68, 29.07], [-15.44, -1.96, 29.15], [-15.44, -1.96, 26.94], [-13.55, 3.68, 26.94], [-13.55, 3.68, 24.8], [-15.44, -1.96, 24.8], [-15.43, -1.97, 22.66], [-13.55, 3.68, 22.68], [-13.56, 3.67, 20.46], [-15.45, -1.98, 20.53], [-15.48, -1.98, 18.32], [-13.58, 3.67, 18.43], [-14.81, -0.08, 29.07], [-16.7, 0.61, 29.15], [-16.7, 0.61, 26.94], [-14.81, -0.08, 26.94], [-14.81, -0.08, 24.8], [-16.7, 0.61, 24.8], [-16.69, 0.61, 22.66], [-14.8, -0.09, 22.67], [-14.8, -0.1, 20.51], [-16.7, 0.59, 20.55], [-16.71, 0.58, 18.45], [-14.82, -0.11, 18.56], [-16.07, 2.5, 29.07], [-17.96, 3.19, 29.15], [-17.95, 3.19, 26.94], [-16.07, 2.49, 26.94], [-16.07, 2.49, 24.8], [-17.95, 3.19, 24.8], [-17.95, 3.18, 22.67], [-16.06, 2.49, 22.68], [-16.06, 2.49, 20.5], [-17.95, 3.18, 20.55], [-18.0, 3.16, 18.4], [-16.1, 2.46, 18.45], [-17.33, -1.27, 29.07], [-19.22, -0.58, 29.15], [-19.21, -0.58, 26.94], [-17.32, -1.27, 26.94], [-17.32, -1.27, 24.8], [-19.21, -0.58, 24.8], [-19.21, -0.58, 22.67], [-17.32, -1.28, 22.68], [-17.32, -1.29, 20.52], [-19.21, -0.59, 20.56], [-19.22, -0.61, 18.41], [-17.35, -1.29, 18.38], [-18.58, 1.31, 29.07], [-0.34, 5.17, 29.15], [-0.34, 5.17, 26.94], [-18.58, 1.3, 26.94], [-18.58, 1.31, 24.8], [-0.34, 5.17, 24.8], [-0.34, 5.17, 22.67], [-18.58, 1.3, 22.68], [-18.58, 1.3, 20.55], [-0.35, 5.16, 20.58], [-0.32, 5.16, 18.49], [-18.59, 1.29, 18.56], [-19.84, -2.46, 29.07], [-1.6, 1.4, 29.15], [-1.6, 1.4, 26.94], [-19.84, -2.46, 26.94], [-19.84, -2.46, 24.8], [-1.6, 1.4, 24.8], [-1.6, 1.41, 22.67], [-19.84, -2.46, 22.68], [-19.84, -2.46, 20.56], [-1.6, 1.42, 20.58], [-1.6, 1.44, 18.49], [-19.85, -2.47, 18.56], [-0.97, 3.29, 29.07], [-2.86, 3.98, 29.15], [-2.85, 3.98, 26.94], [-0.97, 3.29, 26.94], [-0.97, 3.29, 24.8], [-2.85, 3.98, 24.8], [-2.86, 3.99, 22.67], [-0.97, 3.29, 22.69], [-0.97, 3.3, 20.55], [-2.86, 3.99, 20.54], [-2.81, 4.0, 18.32], [-0.95, 3.29, 18.45], [-2.23, 5.86, 29.07], [-4.12, 0.22, 29.15], [-4.11, 0.21, 26.94], [-2.22, 5.86, 26.94], [-2.22, 5.86, 24.8], [-4.11, 0.22, 24.8], [-4.12, 0.22, 22.66], [-2.23, 5.86, 22.68], [-2.24, 5.87, 20.54], [-4.12, 0.22, 20.54], [-4.07, 0.23, 18.37], [-2.21, 5.89, 18.52], [-3.49, 2.1, 29.07], [-5.38, 2.79, 29.15], [-5.37, 2.79, 26.94], [-3.48, 2.1, 26.94], [-3.48, 2.1, 24.8], [-5.37, 2.79, 24.8], [-5.38, 2.8, 22.65], [-3.49, 2.1, 22.67], [-3.5, 2.12, 20.52], [-5.38, 2.81, 20.53], [-5.35, 2.81, 18.35], [-3.48, 2.12, 18.55], [-4.74, 4.68, 29.07], [-6.63, -0.97, 29.15], [-6.63, -0.97, 26.94], [-4.74, 4.67, 26.94], [-4.74, 4.67, 24.8], [-6.63, -0.97, 24.8], [-6.63, -0.97, 22.65], [-4.75, 4.68, 22.68], [-4.75, 4.69, 20.47], [-6.63, -0.96, 20.51], [-6.61, -0.94, 18.23], [-4.72, 4.69, 18.43], [-6.0, 0.91, 29.07], [-7.89, 1.6, 29.15], [-7.89, 1.6, 26.94], [-6.0, 0.91, 26.94], [-6.0, 0.91, 24.8], [-7.89, 1.6, 24.8], [-7.89, 1.61, 22.64], [-6.01, 0.91, 22.67], [-6.0, 0.91, 20.47], [-7.88, 1.61, 20.51], [-7.87, 1.63, 18.35], [-5.97, 0.93, 18.45]], "relaxed_positions_A": [[-18.29, 2.11, 6.69], [-18.28, -0.01, 9.54], [-18.49, 2.09, 12.83], [-0.7, 3.57, 15.6], [-14.63, 2.11, 6.69], [-14.62, -0.01, 9.54], [-14.62, 2.1, 12.47], [-16.29, 1.82, 15.6], [-16.46, -1.06, 6.69], [-16.45, 3.16, 9.54], [-16.36, -1.06, 12.51], [-17.82, -1.35, 15.52], [-10.97, 2.11, 6.69], [-10.96, -0.01, 9.54], [-10.86, 2.06, 12.55], [-12.58, 1.13, 15.51], [-12.8, -1.06, 6.69], [-12.79, 3.16, 9.54], [-12.78, -1.06, 12.42], [-14.15, 4.2, 15.52], [-7.31, 2.11, 6.69], [-7.3, -0.01, 9.54], [-7.2, 2.03, 12.38], [-8.84, 0.31, 15.57], [-9.14, -1.06, 6.69], [-9.13, 3.16, 9.54], [-9.15, -1.16, 12.39], [-11.04, 4.47, 15.56], [-3.65, 2.11, 6.69], [-3.64, -0.01, 9.54], [-3.47, 2.05, 12.74], [-5.61, 1.06, 15.57], [-5.48, 5.28, 6.69], [-5.47, 3.16, 9.54], [-5.61, 5.25, 12.47], [-7.67, 3.57, 15.49], [-20.12, -1.06, 6.69], [-20.11, 3.16, 9.54], [-20.08, -1.13, 12.4], [-1.59, 0.27, 15.8], [-1.82, 5.28, 6.69], [-1.81, 3.16, 9.54], [-1.92, 5.2, 12.48], [-4.44, 4.47, 15.59], [-7.44, 3.52, 29.09], [-9.33, 4.21, 29.18], [-9.33, 4.21, 26.96], [-7.44, 3.51, 26.96], [-7.44, 3.51, 24.82], [-9.33, 4.21, 24.82], [-9.32, 4.22, 22.63], [-7.45, 3.52, 22.7], [-7.44, 3.55, 20.36], [-9.32, 4.24, 20.49], [-9.32, 4.23, 18.16], [-7.43, 3.55, 18.3], [-8.7, -0.25, 29.09], [-10.59, 0.44, 29.18], [-10.59, 0.44, 26.96], [-8.7, -0.25, 26.96], [-8.7, -0.25, 24.82], [-10.59, 0.44, 24.82], [-10.59, 0.44, 22.63], [-8.7, -0.24, 22.69], [-8.69, -0.23, 20.35], [-10.6, 0.43, 20.48], [-10.6, 0.47, 18.17], [-8.69, -0.21, 18.3], [-9.96, 2.33, 29.09], [-11.85, 3.02, 29.18], [-11.84, 3.02, 26.96], [-9.96, 2.32, 26.96], [-9.96, 2.33, 24.82], [-11.84, 3.02, 24.82], [-11.85, 3.02, 22.63], [-9.96, 2.33, 22.64], [-9.96, 2.33, 20.43], [-11.87, 3.02, 20.48], [-11.86, 3.02, 18.2], [-9.95, 2.34, 18.52], [-11.22, -1.44, 29.09], [-13.11, -0.75, 29.18], [-13.1, -0.75, 26.96], [-11.22, -1.44, 26.96], [-11.22, -1.44, 24.82], [-13.1, -0.75, 24.82], [-13.09, -0.75, 22.63], [-11.21, -1.44, 22.69], [-11.21, -1.44, 20.38], [-13.09, -0.75, 20.49], [-13.13, -0.75, 18.2], [-11.21, -1.44, 18.33], [-12.48, 1.14, 29.09], [-14.37, 1.83, 29.18], [-14.36, 1.83, 26.96], [-12.47, 1.14, 26.96], [-12.47, 1.14, 24.82], [-14.36, 1.83, 24.82], [-14.35, 1.83, 22.64], [-12.47, 1.13, 22.69], [-12.48, 1.14, 20.39], [-14.36, 1.83, 20.5], [-14.39, 1.8, 18.17], [-12.49, 1.14, 18.24], [-13.73, 3.71, 29.09], [-15.62, -1.93, 29.18], [-15.62, -1.94, 26.96], [-13.73, 3.71, 26.96], [-13.73, 3.71, 24.82], [-15.62, -1.93, 24.82], [-15.61, -1.95, 22.65], [-13.73, 3.71, 22.7], [-13.75, 3.71, 20.38], [-15.63, -1.97, 20.51], [-15.67, -1.97, 18.12], [-13.77, 3.71, 18.33], [-14.99, -0.05, 29.09], [-16.88, 0.64, 29.18], [-16.88, 0.64, 26.96], [-14.99, -0.05, 26.96], [-14.99, -0.05, 24.82], [-16.88, 0.64, 24.82], [-16.87, 0.63, 22.65], [-14.98, -0.06, 22.67], [-14.99, -0.07, 20.45], [-16.88, 0.61, 20.53], [-16.91, 0.59, 18.33], [-15.02, -0.08, 18.53], [-16.25, 2.53, 29.09], [-18.14, 3.22, 29.18], [-18.14, 3.22, 26.96], [-16.25, 2.52, 26.96], [-16.25, 2.52, 24.82], [-18.14, 3.22, 24.82], [-18.12, 3.21, 22.67], [-16.24, 2.51, 22.71], [-16.25, 2.51, 20.39], [-18.12, 3.21, 20.55], [-18.2, 3.14, 18.08], [-16.29, 2.46, 18.32], [-17.51, -1.24, 29.09], [-19.4, -0.55, 29.18], [-19.39, -0.55, 26.96], [-17.51, -1.24, 26.96], [-17.51, -1.24, 24.82], [-19.39, -0.55, 24.82], [-19.39, -0.56, 22.67], [-17.5, -1.25, 22.71], [-17.5, -1.29, 20.42], [-19.39, -0.57, 20.55], [-19.4, -0.59, 18.25], [-17.54, -1.3, 18.29], [-18.77, 1.34, 29.09], [-0.52, 5.2, 29.18], [-0.52, 5.2, 26.96], [-18.76, 1.33, 26.96], [-18.77, 1.33, 24.82], [-0.52, 5.2, 24.82], [-0.52, 5.2, 22.67], [-18.76, 1.33, 22.69], [-18.75, 1.32, 20.5], [-0.54, 5.19, 20.57], [-0.5, 5.19, 18.44], [-18.78, 1.3, 18.57], [-20.03, -2.43, 29.09], [-1.78, 1.43, 29.18], [-1.78, 1.43, 26.96], [-20.02, -2.43, 26.96], [-20.02, -2.43, 24.82], [-1.78, 1.43, 24.82], [-1.78, 1.44, 22.66], [-20.02, -2.43, 22.7], [-19.99, -2.44, 20.5], [-1.77, 1.44, 20.57], [-1.79, 1.48, 18.47], [-20.04, -2.46, 18.49], [-1.15, 3.32, 29.09], [-3.04, 4.01, 29.18], [-3.04, 4.01, 26.96], [-1.15, 3.31, 26.96], [-1.15, 3.32, 24.82], [-3.04, 4.01, 24.82], [-3.05, 4.02, 22.66], [-1.15, 3.32, 22.69], [-1.15, 3.32, 20.53], [-3.03, 4.03, 20.54], [-2.98, 4.02, 18.17], [-1.12, 3.32, 18.32], [-2.41, 5.89, 29.09], [-4.3, 0.24, 29.18], [-4.29, 0.24, 26.96], [-2.41, 5.89, 26.96], [-2.41, 5.89, 24.82], [-4.29, 0.24, 24.82], [-4.31, 0.24, 22.65], [-2.41, 5.9, 22.7], [-2.43, 5.89, 20.49], [-4.31, 0.24, 20.52], [-4.24, 0.27, 18.2], [-2.38, 5.93, 18.44], [-3.67, 2.13, 29.09], [-5.56, 2.82, 29.18], [-5.55, 2.82, 26.96], [-3.67, 2.13, 26.96], [-3.67, 2.13, 24.82], [-5.55, 2.82, 24.82], [-5.57, 2.83, 22.64], [-3.68, 2.13, 22.67], [-3.7, 2.16, 20.49], [-5.58, 2.85, 20.5], [-5.52, 2.86, 18.21], [-3.65, 2.16, 18.57], [-4.93, 4.7, 29.09], [-6.82, -0.94, 29.18], [-6.81, -0.94, 26.96], [-4.92, 4.7, 26.96], [-4.92, 4.7, 24.82], [-6.81, -0.94, 24.82], [-6.82, -0.94, 22.64], [-4.93, 4.71, 22.71], [-4.93, 4.72, 20.37], [-6.81, -0.93, 20.47], [-6.77, -0.9, 18.02], [-4.88, 4.73, 18.31], [-6.18, 0.94, 29.09], [-8.07, 1.63, 29.18], [-8.07, 1.63, 26.96], [-6.18, 0.94, 26.96], [-6.18, 0.94, 24.82], [-8.07, 1.63, 24.82], [-8.07, 1.64, 22.63], [-6.19, 0.94, 22.7], [-6.18, 0.94, 20.37], [-8.05, 1.64, 20.49], [-8.05, 1.66, 18.2], [-6.14, 0.97, 18.33]], "largest_force_eV_per_A": 0.052}, "notes_on_the_results": {"warnings": ["The joined cell has rearranged, moving an atom of Pm in Pm by 2.9 Å, and another search could end elsewhere."]}, "run_times": ["structure search with the learned potential PET-MAD and D3 (236 atoms): 644 s on 16 vCPUs (AMD EPYC).", "r²SCAN+rVV10 relaxation of a slab in our DFT code, 7 runs (192 to 236 atoms): 460 to 4,136 s each on 16 vCPUs (Intel Xeon).", "r²SCAN+rVV10 single point of a slab in our DFT code, 2 runs (236 atoms): 350 to 429 s each on 60 vCPUs (Intel Xeon).", "r²SCAN+rVV10 relaxation of a slab in our DFT code, 2 runs (44 to 192 atoms): 821 to 1,316 s each on 16 vCPUs (Intel Xeon).", "r²SCAN+rVV10 single point of a slab in our DFT code, 2 runs (44 to 192 atoms): 94 to 266 s each on 16 vCPUs (Intel Xeon).", "r²SCAN+rVV10 single point of a slab in our DFT code (192 atoms): 1,194 s on 16 vCPUs (Intel Xeon)."]}